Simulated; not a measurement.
{"film": "amorphous In–Zn oxide (In:Zn = 5:1)", "defect": "an oxygen vacancy", "method": "Plane-wave PAW DFT in VASP 6.6.1, with the potentials In_d, Ga_d_GW, Zn, O and H, at 450 eV, in a periodic amorphous cell of about 72 metal atoms, made self-consistent at the one k-point (¼, ¼, ¼). Each run begins with a rough one in PBEsol, which in a charged cell gives a BRMIX warning, as it starts from neutral atoms. Every run is a single point at a structure that r²SCAN relaxed in our DFT code, in a cell that a learned potential had quenched. A defect's structure is a minimum from a search about one site. It needn't be the lowest there, nor its charge the stable one. The cell has one defect for about 100 O, and a uniform background cancels any charge. Its O are matched to the perfect film's by the least movement, which also names any vacant site, and a distance from the defect is from the nearest of that site and its H. r²SCAN and LAK are meta-GGAs, and HSE06 is a screened hybrid. A shift is a core electron's binding energy, as XPS sees it, less its element's mean in the perfect cell. An initial-state shift has no hole, and is that of the depth of r²SCAN's 1s level, for the metals too. A shift with the hole comes from the cost in total energy of taking an electron from one atom's O 1s, In 3d, Ga 2p or Zn 2p shell and out of the cell, while the valence electrons relax, without spin, and the atoms and the other core electrons are held. That cost less the 1s level's depth is set against its mean over eight O, or two atoms of that metal, drawn at random from the perfect cell, and the difference is added to the initial-state shift. A defect's cell is aligned with the perfect one on the levels of the half of the atoms that lie furthest from the defect. The atoms described are any hydroxyl's O, the nearest metal to any H on metal and, where electrons are trapped, the nearby metal or pair of metals whose spheres gain most s electrons in r²SCAN. Beside an H, those must also match the metals that hold the electrons in our DFT code. If that leaves no O or no metal, the most changed one is added, which is that within 4 Å whose 1s level the defect moves most, up or down. In, Ga and Zn count as bonded to O within 2.65, 2.35 and 2.5 Å, and to H within 2.45, 2.2 and 2.25, and H to O within 1.3.", "film's_making": "The film is modelled by 7 cubic, periodic and stoichiometric cells of 174 atoms, with no surface and no hydrogen of their own. A learned potential cooled each from a melt, at 30 K/ps from 1,900 to 700 K, at no pressure. Most compositions were cooled more slowly, but those like this one then tend to crystallise. 1 more of this film's cells was dropped for beginning to crystallise. r²SCAN relaxed the cells to zero pressure, though a cube keeps a shear stress of about 1 GPa, and aged them: it put a vacancy (neutral, and +2) or a proton at each O, or a hydride beside each metal atom, relaxed, undid that and relaxed again, and kept any form that was over 0.04 eV lower with no O–O or metal–metal bond. A wider search can still find lower ones. A sputtered or ALD film isn't made so, and its structure may differ.", "known_errors": "An initial-state shift can have the wrong sign beside a defect: in our first 450 or so defects, r²SCAN's hole added 0.4 to 1.0 eV at a hydroxyl, and took 0.3 to 1.0 eV from a metal with trapped electrons, 0.2 ± 0.1 from a hydride's metal and 0.1 ± 0.2 from an O beside a vacancy. Beside a charged defect that was alone, with no free carriers, the shifts would be roughly 0.2 eV higher for each positive charge and lower for each negative one, which can be 100% of them, and that isn't added. The few drawn atoms leave the zero of the shifts with a hole unsure by about 0.04 eV, or 8% of a shift of 0.5 eV. In five defects' cells, a cutoff of 600 eV or four k-points moved r²SCAN's shifts by at most 0.01 eV, or 2% of their mean size. Between gases, such shifts were within about 5% of those of PySCF with all electrons, though each metal had only two or three gases. No larger cell was tried, and no second code has repeated a film.", "lab_check": "Against hydroxyls' measured O 1s shifts in eight crystalline hydroxides and oxyhydroxides, r²SCAN's were 14% (0.16 eV) off on average, mostly too small, which passes our bar of 25%. LAK's and HSE06's were 12% off. In amorphous InGaZnO₄, ZnGa₂O₄ and ZnAl₂O₄, seven separations of O 1s from a metal's line, less the same in that metal's own oxide, were 92% (0.23 eV) off in r²SCAN, which misses that bar, though the sources themselves scatter by 0.1 to 0.3 eV. The shifts of metal–metal bonds in GaSe and InSe had the right sign and were 33% too small, but are too few for a test. No shift at a vacancy or a hydride was checked.", "series": "XPS shifts: oxygen vacancies in amorphous In–Zn oxide (In:Zn = 5:1)", "cell": {"name": "cell 1, site 137", "atoms_with_no_defect": "In60 Zn12 O102", "side_Å": 13.3, "film's_density_g/cm³": 6.63}, "charge": "+2", "metals_about_the_vacant_site_in_the_perfect_film": "In3", "atoms_within_4_Å_of_the_defect_or_described_below,_by_their_numbers_in_this_cell,_xyz_in_Å": "the vacant site: 0.00 0.00 0.00; O 141: -0.80 -1.41 0.53; In 42: 1.49 -1.31 -0.11; O 114: 1.98 0.81 -0.09; In 35: -0.98 0.08 2.03; In 39: -1.91 1.68 -1.01; O 145: -1.97 -0.26 -1.93; O 164: -2.57 0.86 0.77; O 73: 1.62 -0.59 2.28; O 138: -0.37 3.04 -0.14; O 158: -0.04 1.87 2.62; O 89: 1.01 -2.55 -1.70; In 52: 2.11 1.43 1.99; In 21: -2.73 -1.80 -0.67; In 6: -0.46 -3.08 1.81; O 133: 1.46 -3.20 0.96; In 3: 2.31 2.98 -0.75; O 97: -0.55 -1.44 3.60", "atoms": [{"line": "O 1s of atom 141", "is": "the most changed O within 4 Å", "neighbours_(and_how_many_O_each_metal_has)": "In at 2.11 Å (5 O), In at 2.13 Å (6 O), In at 2.30 Å (5 O), In at 2.38 Å (6 O)", "from_the_defect_Å": 1.7, "in_the_perfect_film": "Zn at 2.07 Å (5 O), In at 2.08 Å (5 O), In at 2.10 Å (6 O), In at 2.20 Å (6 O)", "moved_from_there_Å": 1.21, "initial-state_shift_in_r²SCAN_eV": 0.81, "of_which_the_change_from_the_perfect_film_eV": 0.88, "shift_with_the_hole_eV": {"r²SCAN": 0.63, "LAK": 0.65, "HSE06": 0.65}}, {"line": "In 3d of atom 21", "is": "the most changed metal within 4 Å", "neighbours": "O at 2.12, 2.15, 2.20, 2.21 and 2.30 Å; nearest metal In at 3.16 Å", "from_the_defect_Å": 3.34, "in_the_perfect_film": "O at 2.08, 2.12, 2.14, 2.15 and 2.28 Å; nearest metal In at 3.18 Å", "moved_from_there_Å": 0.22, "initial-state_shift_in_r²SCAN_eV": 0.62, "of_which_the_change_from_the_perfect_film_eV": 0.6, "shift_with_the_hole_eV": {"r²SCAN": 0.52, "LAK": 0.54, "HSE06": 0.55}}], "other_atoms_within_4_Å": {"columns": "the atom (and its neighbours), its distance from the defect in Å, its initial-state shift in r²SCAN, and the change in that from the perfect film, in eV", "rows": ["In 42 (6 O) 1.99 0.53 0.50", "O 114 (In4) 2.14 0.37 0.78", "In 35 (5 O, was 6 O) 2.25 0.73 0.34", "In 39 (5 O) 2.74 0.09 0.18", "O 145 (In3) 2.77 -0.08 0.27", "O 164 (In3) 2.82 0.37 0.65", "O 73 (In4) 2.86 0.09 0.20", "O 138 (In3, was In4) 3.07 -0.10 -0.16", "O 158 (In4) 3.22 0.91 0.27", "O 89 (In3) 3.23 -0.17 0.13", "In 52 (6 O) 3.24 -0.19 0.24", "In 6 (6 O) 3.60 -0.06 0.17", "O 133 (In4) 3.65 0.06 0.00", "In 3 (5 O) 3.84 0.37 0.16", "O 97 (In5) 3.91 0.31 0.09"]}, "initial-state_shifts_in_r²SCAN_of_the_cell's_101_O": {"mean_change_from_the_perfect_film_of_the_10_within_4_Å_eV": 0.31, "greatest_eV": {"here": 0.91, "at_the_same_sites_in_the_perfect_film": 0.69}, "number_over_+0.8_eV": {"here": 2, "at_the_same_sites_in_the_perfect_film": 0}}, "rough_addition_to_the_shifts_beside_the_defect_if_it_were_alone,_with_no_background_or_free_carriers,_as_a_point_charge_in_the_film's_calculated_static_permittivity_eV": 0.33, "mean_seconds_for_one_hole_on_16_vCPUs,_with_the_last_two_starting_from_r²SCAN's_orbitals": {"the start in PBEsol": 206, "r²SCAN": 274, "LAK": 455, "HSE06": 2058}, "run_times": ["r²SCAN ground state, with core levels and field gradients, in VASP, 2 runs (173 to 174 atoms): 657 to 740 s each on 16 vCPUs (AMD EPYC).", "single points with a core hole in r²SCAN, then LAK, then HSE06, in VASP, 2 runs (173 atoms): 2,558 to 3,430 s each on 16 vCPUs (AMD EPYC, Intel Xeon).", "LAK ground state, with core levels and field gradients, in VASP (173 atoms): 873 s on 16 vCPUs (AMD EPYC).", "HSE06 ground state, with core levels and field gradients, in VASP (173 atoms): 3,262 s on 16 vCPUs (AMD EPYC)."]}